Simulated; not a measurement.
{"formula": "MgZn2N2", "space_group": "P-3m1", "property": "lattice thermal conductivity", "of": {"temperature_K": 600}, "method": {"name": "the phonons' Boltzmann equation with three-phonon, four-phonon and isotope scattering, and wave-like tunnelling between branches, on forces from r²SCAN", "program": "The DFT code, phono3py 4.13 and FourPhonon 1.3, with our own scripts for the force constants", "known_error": "In our tests near 300 K, some in PBEsol, crystals that were too anharmonic for this method or had imaginary modes came out at 0.3 to 4 times the measured value."}, "notes": ["The crystal is taken as perfectly ordered, and any mixing of its elements on one kind of site, as in a solid solution, would usually lower the conductivity, and greatly if their masses differ widely.", "Wavevectors q are in the reciprocal axes of the conventional cell."], "caution": "Some of these results are doubtful; see the notes after them.", "structure": {"cell": {"a": 3.309, "c": 5.73}, "sites": [["Mg", "1a", 0, 0, 0], ["Zn", "2d", "1/3", "2/3", 0.3476], ["N", "2d", "1/3", "2/3", 0.7665]], "relaxed_in": "r²SCAN", "starting_structure": "a calculated one from the Alexandria database"}, "values": {"conductivity_W_per_m_K": null}, "ground_state": {"method": "r²SCAN", "program": "dft", "energy_above_hull_meV_per_atom": 30, "magnetic_order": "none"}, "notes_on_the_results": {"notes": ["The conductivity isn't settled, since at 600 K the calculated widths of its phonons are on average 19.2% of their frequencies, counting none as over 100%, and we trust this perturbation theory only up to 8%. Without four-phonon scattering, whose calculated rates are unsure once they are so high, the mean width would be 11.8%. The fitted force constants give no imaginary phonon.", "The solution itself came to 2.05 W/(m K), as a mean over directions. That and the figures below may be far off, and count as no values. In our tests, crystals that were too anharmonic mostly came out at 0.4 to 0.9 times their measured conductivities, but CuI at 4 times. The force constants were fitted to the forces in 114 randomly displaced supercells, with Born charges found by perturbation theory with r²SCAN.", "By direction, the solution came to 2.03 W/(m K) in the plane of a and b, and 2.09 along c.", "The heat capacity is 3.61 MJ/(m³ K). In displacements as large as classical thermal motion's, the cubic forces are 28% of the harmonic ones. The strongest bonds set that figure, which says little of a loosely held atom. Over all the modes, most of which carry little heat, the phonons' widths are on average 19.2% of their frequencies, and would be 11.8% without four-phonon scattering. Four-phonon collisions make 34% of the scattering of those that carry the heat.", "Half of the heat is carried by phonons below 85 cm⁻¹, and nine tenths below 354, in a spectrum that reaches 616. Half is carried by free paths of over 1.9 nm, in modes that hold 1.4% of the heat capacity. Half is carried by phonons that are faster than 3.7 km/s, and half by those that live longer than 0.56 ps. These medians follow whichever modes still carry the heat, so more scattering can raise them.", "By frequency, in steps of 100 cm⁻¹ from zero, the shares of the heat are 56, 26, 6, 3, 3 and 6%. By branch, counted from the lowest at each wavevector, the first 6 carry 13, 27, 26, 7, 7 and 3%, and the other 9 together 17%.", "These are the 8 modes with the largest shares of the heat on this mesh of 2,601 wavevectors, each with its number of equivalent wavevectors, its frequency, speed and lifetime, and their joint share: branch 3 at q = (1/17, 0, 0), ×6, 48 cm⁻¹, 7.2 km/s, 6.8 ps, 8.3%; branch 2 at q = (1/17, 0, 0), ×6, 25 cm⁻¹, 4.2 km/s, 9.2 ps, 3.9%; branch 2 at q = (1/17, 0, 1/9), ×6, 44 cm⁻¹, 4.5 km/s, 6.4 ps, 2.6%; branch 3 at q = (0, 1/17, 1/9), ×6, 67 cm⁻¹, 7.1 km/s, 2.2 ps, 2.3%; branch 1 at q = (1/17, 0, 0), ×6, 24 cm⁻¹, 3.9 km/s, 6.0 ps, 2.2%; branch 2 at q = (1/17, 1/17, 1/9), ×12, 50 cm⁻¹, 5.0 km/s, 2.2 ps, 1.8%; branch 2 at q = (1/17, 1/17, 0), ×6, 56 cm⁻¹, 4.5 km/s, 4.9 ps, 1.8%; branch 1 at q = (1/17, 0, 1/9), ×6, 33 cm⁻¹, 4.0 km/s, 4.4 ps, 1.4%. The modes nearest Γ also stand for the longer waves that the mesh misses, so their shares, and those of the lowest frequencies, depend on the mesh. The four-phonon rates are sampled at random, so the lifetime and share of a mode that is scattered mostly that way can be far off.", "It would be 38% higher without four-phonon scattering, the same with one isotope of each element, and the same by relaxation times. Tunnelling between modes gives 35% of it, or 0.71 W/(m K), which is left out of the shares of the heat above. Our own correction for the longest sound waves, which phono3py's mesh samples poorly, gives 7% of the conductivity. In grains of 100 nm, whose walls scatter every phonon, it is 1.92 W/(m K), or 94% as much. Of the heat in those grains, tunnelling aside, half is carried below 95 cm⁻¹ and nine tenths below 395, and the lowest three branches carry 63%. With the bulk crystal's tunnelling, the conductivity within such a grain is 1.88 W/(m K) along a, 1.88 along b and 1.98 along c. Tunnelling isn't calculated again for the mean values without four-phonon scattering, with one isotope of each element and in grains, but is held at 0.71 W/(m K).", "By the fitted force constants, the lowest optical mode at Γ is 146 cm⁻¹, moving the atoms mostly perpendicular to c, with 88% of its kinetic energy on Zn and 12% on N; and the lowest mode of the waves that double the cell, at L, is 37 cm⁻¹, with 82% of its kinetic energy on Zn and 15% on Mg. Under 40 cm⁻¹ the fit can be off by tens of cm⁻¹, and can hide a weak instability.", "At 600 K its phonons are strongly damped. Heat then also shifts their frequencies, which is left out, and can change the value by a third or more.", "A separate calculation of its harmonic spectrum, by frozen waves, found no imaginary mode at its own wavevectors.", "The remaining notes are on the crystal's structure and ground state.", "At its size, the gap in r²SCAN is typically 20 to 40% too narrow, by our tests, and can be under half the real one."]}, "run_times": {"this_property": ["Drawing of randomly displaced supercells: 1 s on 4 vCPUs (AMD EPYC).", "r²SCAN single point, 114 runs: from 8 s (20 atoms, 3×3×3 k-mesh) to 31 s (30 atoms, 20 k-points) on 4 vCPUs, summing to 26 min.", "r²SCAN single point, 4 runs (30 atoms): from 8 s (36 k-points) to 14 s (42 k-points) on 16 vCPUs (AMD EPYC), summing to 41 s.", "r²SCAN DFPT permittivity and Born charges with their ground state (5 atoms, 847 k-points, further k-points of its own for the field's response): 12 s on 16 vCPUs (AMD EPYC).", "phono3py and FourPhonon, phonon Boltzmann transport with three-phonon scattering and randomly sampled four-phonon processes, after a fit of force constants to given forces (5 atoms, 2,601 three-phonon q-points): 3.6 min on 16 vCPUs (AMD EPYC).", "Together these used 2.9 vCPU-hours."]}}